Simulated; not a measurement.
{"formula": "Sr2CuRuO6", "space_group": "C2/m", "property": "effective masses", "method": {"name": "r²SCAN without spin–orbit coupling or phonons, as the bare bands' conductivity masses, averaged over each edge's carriers at 300 K", "program": "The DFT code and BoltzTraP2 26.3.1"}, "notes": ["A carrier's mass is the harmonic mean over directions.", "The distance to the next band is the least at one k-point, among the states within 0.1 eV of the edge.", "The moments are held in their order, which a real crystal may have lost at 300 K. Another order, even of nearly the same energy, can halve or double a heavy mass.", "The remaining notes are on the crystal's structure and ground state.", "r²SCAN binds monovalent Cu in oxides too weakly against divalent Cu and the metal, by about 0.1 eV for each Cu atom in our test against measurement. So it makes Cu₂O unstable against CuO and Cu, though the real one is stable.", "r²SCAN can choose the wrong magnetic order, or give one to a crystal that really has none."], "caution": "Some of these results are doubtful; see the notes after them.", "structure": {"cell": {"a": 9.551, "b": 5.498, "c": 5.587, "beta": 125.78}, "sites": [["Sr", "4i", 0.2506, 0, 0.7489], ["Cu", "2a", 0, 0, 0], ["Ru", "2d", 0, 0.5, 0.5], ["O", "4i", 0.2519, 0, 0.1955], ["O", "8j", 0.0297, 0.254, 0.2849]], "relaxed_in": "r²SCAN", "starting_structure": "a calculated one from the Open Quantum Materials Database"}, "values": {"electron_mass_mₑ": 3.7, "electron_masses_by_direction_mₑ": {"at 11° from c": 2.8, "along b": 3.2, "at 11° from the normal to the bc plane": 7.6}, "electron_density_of_states_mass_mₑ": 9.0, "effective_density_of_conduction_states_at_300_K_per_cm3": 6.8e+20, "distance_to_the_next_conduction_band_of_its_spin_eV": 0.1, "hole_mass_mₑ": 2.7, "hole_masses_by_direction_mₑ": {"at 5° from the normal to the bc plane": 11, "across that direction": 1.9}, "hole_density_of_states_mass_mₑ": 7.3, "effective_density_of_valence_states_at_300_K_per_cm3": 4.9e+20, "distance_to_the_next_valence_band_of_its_spin_eV": 0.05}, "ground_state": {"method": "r²SCAN", "program": "dft", "energy_above_hull_meV_per_atom": 31, "magnetic_order": "antiferromagnetic", "kind_of_order_is_decided_in_this_method": false}, "notes_on_the_results": {"notes": ["The gap of these bands, 0.33 eV, is well under HSE06's, 1.35, but HSE06 can overstate the gaps of such compounds, so either may be the nearer.", "The real crystal may be a metal, without these band edges.", "The magnetic cell is twice as large as the crystal's primitive cell. That folds the bands, so the next band can be the same one, brought from another wavevector.", "The remaining notes are on the crystal's structure and ground state.", "The crystal's relaxation began in space group P-1 with 10 atoms in the primitive cell, and ended within 0.03 Å of the higher symmetry of space group C2/m.", "The magnetic order is undecided, since the lowest states are too close to rank with confidence.", "In its magnetic order, a distortion shifts atoms by up to 0.07 Å, which is averaged out in the structure that is given.", "Without a U, the gap in r²SCAN of a compound with moments on an open d shell can be several times too narrow.", "The ground state leaves out spin–orbit coupling, which is strong on Ru, and can change or remove the moments, and with them the order and any gap."], "on_the_method": {"known_error": "We have no test on magnets or on bands as narrow as its electrons', whose masses depend strongly on the functional, and whose real carriers often hop as small polarons."}}, "run_times": {"this_property": ["r²SCAN single point with band energies, 6 runs (20 atoms, 168 k-points, spin-polarised): from 30 s (bands at 2 k-points) to 2.3 min (bands at 320 k-points) on 16 vCPUs (AMD EPYC), summing to 8.8 min.", "BoltzTraP2, band interpolation and Boltzmann transport (20 atoms, 10 bands, 656 irreducible k-points): 13 s on 4 vCPUs (AMD EPYC).", "Together these used 2.4 vCPU-hours."]}}